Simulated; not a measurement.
{"formula": "Zr2Fe2Zn", "space_group": "Immm", "property": "Bader charges", "method": {"name": "r²SCAN, with Bader's analysis of the density", "program": "our DFT code", "known_error": "In our tests on over 100 crystals, our DFT code's and VASP's mean charges of an element differed by 0.01 e in the median, and by about 0.3 e at most, in perchlorates, where our DFT code's match a calculation with all the electrons."}, "notes": ["A Bader charge is not an oxidation state: in a salt it's usually smaller, and in an alloy it also counts how the atoms share the space.", "Our own script averages the atoms' charges, and gives any maximum of the density on a bond between two like atoms of a non-metal or metalloid to those atoms.", "Electrons between the atoms, as in an electride, count as an atom's unless the density has a maximum there.", "The remaining notes are on the crystal's structure and ground state.", "r²SCAN puts the magnetic metals Cr, Fe and Co too low in energy beside many of their compounds, so one that has been made can seem unstable, most of all where that element is among its competing phases.", "r²SCAN can give a metal moments that are too large, or that the real one lacks, and can choose the wrong order."], "structure": {"cell": {"a": 4.02, "b": 5.307, "c": 7.753}, "sites": [["Zr", "4i", 0, 0, 0.2952], ["Fe", "4g", 0, 0.2879, 0], ["Zn", "2b", 0, 0.5, 0.5]], "relaxed_in": "r²SCAN", "starting_structure": "a calculated one from the Alexandria database"}, "values": {"mean_charges_e": {"Zr": 1.3, "Fe": -1.04, "Zn": -0.51}, "mean_basin_volumes_Å3": {"Zr": 15.6, "Fe": 17.5, "Zn": 16.4}}, "ground_state": {"method": "r²SCAN", "program": "our DFT code", "energy_above_hull_meV_per_atom": 180, "magnetic_order": "antiferromagnetic"}, "run_times": {"this_property": ["Our DFT code, r²SCAN single point with Bader charges (10 atoms, 540 k-points, spin-polarised): 23 s on 16 vCPUs (AMD EPYC)."]}}